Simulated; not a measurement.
{"formula": "Cs2Pt3Se4", "space_group": "Fmmm", "property": "lattice thermal conductivity", "of": {"temperature_K": 600}, "method": {"name": "the phonons' Boltzmann equation with three-phonon, four-phonon and isotope scattering, and wave-like tunnelling between branches, on forces from r²SCAN+rVV10", "program": "The DFT code, phono3py 4.13 and FourPhonon 1.3, with our own scripts for the force constants", "known_error": "In our tests near 300 K, some in PBEsol, crystals that were too anharmonic for this method or had imaginary modes came out at 0.3 to 4 times the measured value."}, "notes": ["The crystal is taken as perfectly ordered, and any mixing of its elements on one kind of site, as in a solid solution, would usually lower the conductivity, and greatly if their masses differ widely.", "An element's sites are numbered in the order in which the structure lists them.", "Wavevectors q are in the reciprocal axes of the conventional cell.", "The values leave out spin–orbit coupling.", "The remaining notes are on the crystal's structure and ground state.", "The gap in r²SCAN+rVV10 is typically 20 to 30% too narrow, by our tests."], "caution": "Some of these results are doubtful; see the notes after them.", "values": {"conductivity_W_per_m_K": null}, "structure": {"cell": {"a": 6.613, "b": 11.379, "c": 13.627}, "sites": [["Cs", "8i", 0, 0, 0.3525], ["Pt", "4a", 0, 0, 0], ["Pt", "8e", 0.25, 0.25, 0], ["Se", "16m", 0, 0.1674, 0.1157]], "relaxed_in": "r²SCAN+rVV10", "starting_structure": "a calculated one from the Materials Project"}, "ground_state": {"method": "r²SCAN+rVV10", "program": "dft", "energy_above_hull_meV_per_atom": 0, "magnetic_order": "none"}, "notes_on_the_results": {"notes": ["The conductivity isn't settled, since in displacements as large as thermal motion's at 600 K the cubic forces are 30.2% of the harmonic ones, and we trust force constants of the lattice at rest only up to 30%. Its phonons' widths are on average 3.0% of their frequencies. The fitted force constants give no imaginary phonon.", "The solution itself came to 0.94 W/(m K), as a mean over directions. That and the figures below may be far off, and count as no values. In our tests, crystals that were too anharmonic mostly came out at 0.4 to 0.9 times their measured conductivities, but CuI at 4 times. The force constants were fitted to the forces in 132 randomly displaced supercells, with Born charges found by perturbation theory with r²SCAN.", "By direction, the solution came to 1.34 W/(m K) along a, 1.23 along b and 0.25 along c.", "The heat capacity is 1.44 MJ/(m³ K). In displacements as large as classical thermal motion's, the cubic forces are 30% of the harmonic ones. The strongest bonds set that figure, which says little of a loosely held atom. Over all the modes, most of which carry little heat, the phonons' widths are on average 3.0% of their frequencies, and would be 1.5% without four-phonon scattering. Four-phonon collisions make 23% of the scattering of those that carry the heat.", "Half of the heat is carried by phonons below 35 cm⁻¹, and nine tenths below 89, in a spectrum that reaches 239 and whose widest gap runs from 134 to 162. Half is carried by free paths of over 7.7 nm, in modes that hold 2.7% of the heat capacity. Half is carried by phonons that are faster than 1.3 km/s, and half by those that live longer than 5.6 ps. These medians follow whichever modes still carry the heat, so more scattering can raise them. Those figures are of the mean over directions. In the worst one, half of the heat is carried by modes that hold 0.28% of the heat capacity, and the carriers' velocities have a median component that way of 0.70 km/s, and their lifetimes a median of 11 ps. In the best, those are 2.0%, 1.1 km/s and 5.7 ps.", "By frequency, in steps of 20 cm⁻¹ from zero, the shares of the heat are 25, 34, 12, 14, 9 and 2%, with 5% above 120. By branch, counted from the lowest at each wavevector, the first 6 carry 18, 18, 28, 3, 1 and 1%, and the other 21 together 30%.", "These are the 8 modes with the largest shares of the heat on this mesh of 1,100 wavevectors, each with its number of equivalent wavevectors, its frequency, speed and lifetime, and their joint share: branch 3 at q = (1/11, 0, 1/5), ×4, 14 cm⁻¹, 2.6 km/s, 30 ps, 2.1%; branch 3 at q = (1/11, 0, 0), ×2, 13 cm⁻¹, 2.9 km/s, 42 ps, 1.9%; branch 3 at q = (0, 1/5, 0), ×2, 17 cm⁻¹, 2.9 km/s, 26 ps, 1.8%; branch 3 at q = (1/11, 1/5, 1/5), ×8, 23 cm⁻¹, 2.7 km/s, 11 ps, 1.6%; branch 3 at q = (1/11, 1/5, 0), ×4, 21 cm⁻¹, 2.8 km/s, 14 ps, 1.3%; branch 3 at q = (0, 1/5, 1/5), ×4, 20 cm⁻¹, 2.6 km/s, 14 ps, 1.1%; branch 3 at q = (2/11, 1/5, 1/5), ×8, 31 cm⁻¹, 2.6 km/s, 9.3 ps, 1.1%; branch 3 at q = (1/11, 2/5, 1/5), ×8, 37 cm⁻¹, 2.6 km/s, 8.5 ps, 0.9%. The modes nearest Γ also stand for the longer waves that the mesh misses, so their shares, and those of the lowest frequencies, depend on the mesh. The four-phonon rates are sampled at random, so the lifetime and share of a mode that is scattered mostly that way can be far off.", "It would be 38% higher without four-phonon scattering, 1% higher with one isotope of each element, and 2% lower by relaxation times, which treat every collision as resisting the flow. Tunnelling between modes gives 10% of it, or 0.09 W/(m K), which is left out of the shares of the heat above. Our own correction for the longest sound waves, which phono3py's mesh samples poorly, gives 6% of the conductivity. In grains of 100 nm, whose walls scatter every phonon, it is 0.82 W/(m K), or 87% as much. That includes 0.09 W/(m K) of tunnelling, which was calculated again with the walls' scattering added to the modes' widths. Of the heat in those grains, tunnelling aside, half is carried below 37 cm⁻¹ and nine tenths below 91, and the lowest three branches carry 61%. With tunnelling, the conductivity within such a grain is 1.17 W/(m K) along a, 1.10 along b and 0.21 along c. Tunnelling isn't calculated again for the mean values without four-phonon scattering and with one isotope of each element, but is held at 0.09 W/(m K).", "By the fitted force constants, the lowest optical mode at Γ is 52 cm⁻¹, moving the atoms mostly along c, with 75% of its kinetic energy on Cs and 16% on Pt (11% on Pt1); and the lowest mode of the waves that double the cell, at the zone-boundary point q = (0, 0, 1), is 12 cm⁻¹, moving the atoms mostly along a, with 56% of its kinetic energy on Pt (38% on Pt2 and 18% on Pt1), 30% on Se and 15% on Cs. Under 40 cm⁻¹ the fit can be off by tens of cm⁻¹, and can hide a weak instability. A mode can be low because its atoms are heavy, so these shares needn't show which atom is held most loosely.", "A separate calculation of its harmonic spectrum, by frozen waves, found no imaginary mode at its own wavevectors."]}, "run_times": {"this_property": ["Drawing of randomly displaced supercells: 2 s on 4 vCPUs (AMD EPYC).", "r²SCAN+rVV10 single point, 132 runs: from 10 s (36 atoms, 6 k-points) to 40 s (45 atoms, 2×2×2 k-mesh) on 16 vCPUs, summing to 37 min.", "r²SCAN+rVV10 single point, 4 runs (27 atoms, 2×2×2 k-mesh): 28 to 32 s each on 4 vCPUs (AMD EPYC), summing to 2.0 min.", "r²SCAN DFPT permittivity and Born charges with their ground state (9 atoms, 63 k-points, 243-point k-mesh for the density and further k-points of its own for the field's response): 55 s on 16 vCPUs (AMD EPYC).", "phono3py and FourPhonon, phonon Boltzmann transport with three-phonon scattering and randomly sampled four-phonon processes, after a fit of force constants to given forces (9 atoms, 1,100 three-phonon q-points): 3.8 min on 16 vCPUs (Intel Xeon).", "Together these used 11 vCPU-hours."]}}